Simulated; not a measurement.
{"formula": "Mn4RhPd3", "space_group": "Pmmm", "property": "plasma frequency and Fermi velocity", "method": {"name": "r²SCAN", "program": "The DFT code and BoltzTraP2 26.3.1", "known_error": "In our tests on 28 metals, its plasma frequencies missed the measured ones by 13% in the median and were mostly too high, most of all in the magnets Fe and FeSn, at 1.7 and 2.6 times the measured."}, "notes": ["BoltzTraP2 interpolated the bands from 2736 irreducible k-points. The sums over the Fermi surface are at 300 K, without spin–orbit coupling. The plasma frequency is Drude's, unscreened. All electrons are taken to have one mean free path λ, which isn't calculated. Correlations that make electrons heavier are left out.", "These are the figures of the magnetic order that is given, and can change much with that order.", "The remaining notes are on the crystal's structure and ground state.", "r²SCAN can give a metal moments that are too large, or that the real one lacks, and can choose the wrong order.", "r²SCAN's large moments on Mn made several metals' volumes over 5% too large in our tests."], "structure": {"cell": {"a": 2.849, "b": 3.571, "c": 11.421}, "sites": [["Mn", "2q", 0, 0, 0.119], ["Mn", "2q", 0, 0, 0.3731], ["Rh", "1f", 0.5, 0.5, 0], ["Pd", "1h", 0.5, 0.5, 0.5], ["Pd", "2t", 0.5, 0.5, 0.2494]], "relaxed_in": "r²SCAN", "starting_structure": "a calculated one from the Alexandria database"}, "values": {"plasma_frequency_eV": 3.32, "rms_fermi_velocity_1e5_m_per_s": 4.02, "resistivity_times_mean_free_path_1e-16_ohm_m2": 19.7, "lowest_plasma_frequency_eV": 2.89, "highest_plasma_frequency_eV": 3.86, "resistivity_times_mean_free_path_along_best_axis_1e-16_ohm_m2": 14.5, "resistivity_times_mean_free_path_along_worst_axis_1e-16_ohm_m2": 25.1}, "ground_state": {"method": "r²SCAN", "program": "dft", "energy_above_hull_meV_per_atom": 6, "magnetic_order": "antiferromagnetic"}, "notes_on_the_results": {"notes": ["The plasma frequency is 3.86 eV along a, 3.13 along c and 2.89 along b, with a root mean square of 3.32. On their own k-mesh, these sums have 0.38 states per eV and atom at the Fermi level.", "The resistivity times λ is 14.5 × 10⁻¹⁶ Ω m² along a, 22.9 along b and 25.1 along c, with a harmonic mean of 19.7.", "The remaining notes are on the crystal's structure and ground state.", "The crystal's relaxation began in space group P4/mmm with 8 atoms in the primitive cell, and didn't keep that symmetry.", "The crystal lies 6 meV per atom above another structure of this formula, one from our own calculations in space group P4/mmm."]}, "run_times": {"this_property": ["r²SCAN single point with band energies, 21 runs (16 atoms, 360 k-points, spin-polarised): from 37 s (bands at 70 k-points) to 2.0 min (bands at 320 k-points) on 16 vCPUs, summing to 25 min.", "BoltzTraP2, band interpolation and Boltzmann transport, 5 runs (16 atoms, 16 bands): from 6 s (70 irreducible k-points) to 52 s (2,736 irreducible k-points) on 4 vCPUs (Intel Xeon), summing to 84 s.", "Together these used 6.7 vCPU-hours."]}}